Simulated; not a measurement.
{"formula": "EuRu4Sb12", "space_group": "Im-3", "property": "relaxed structure and ground state", "method": {"name": "PBE0", "program": "dft", "in_general": "The crystal is relaxed with density functional theory in a plane-wave PAW code, using PBE0, a hybrid functional with a quarter of exact exchange, with spin. DFT starts from a learned potential's guess (PET-MAD or PET-OMat) where that lies near the starting structure, and from the starting structure too where the guess goes far. A few collinear magnetic orders are tried wherever a moment survives, and the relaxation keeps the starting symmetry unless such an order lowers it. All this is at 0 K, for perfectly ordered crystals, without zero-point energy, spin–orbit coupling, a Hubbard U or long-range dispersion forces. Here r²SCAN relaxes each crystal first and searches its magnetic orders. PBE0 then relaxes it again on a coarser k-mesh, and its energy is corrected to the usual mesh by the change that r²SCAN shows between the two. In HSE06, where we tested it, that leaves an error of about 2 meV per atom in an insulator, and up to 20 in a metal. Where both functionals give a crystal no moments and a gap of over 0.15 eV, and r²SCAN shows that the coarser mesh displaces its structure, that is corrected in the same way."}, "notes": ["Eu's 4f electrons are in the valence. Functionals often place such levels poorly, and we haven't tested PBE0 on them.", "PBE0 began from r²SCAN's result, and ran on a coarser k-mesh. Its energy is corrected to the usual mesh by the change that r²SCAN shows between the two, which in a metal leaves it uncertain by 5 to 20 meV per atom."], "structure": {"cell": {"a": 9.28}, "sites": [["Eu", "2a", 0, 0, 0], ["Ru", "8c", 0.25, 0.25, 0.25], ["Sb", "24g", 0, 0.1586, 0.344]], "relaxed_in": "PBE0", "starting_structure": "a calculated one from the Materials Project", "before_relaxation": {"space_group": "Im-3", "cell": {"a": 9.341}, "sites": [["Eu", "2a", 0, 0, 0], ["Ru", "8c", 0.25, 0.25, 0.25], ["Sb", "24g", 0, 0.1584, 0.3419]]}}, "values": {"volume_Å3_per_atom": 23.51, "density_g_per_cm3": 8.38, "formation_energy_eV_per_atom": -0.465, "band_gap_eV": 0.0, "magnetic_order": "ferromagnetic", "net_spin_moment_μB_per_formula_unit": 7.0, "largest_atomic_spin_moment_μB": 6.97}, "notes_on_the_results": {"notes": ["Relaxed EuRu₄Sb₁₂: space group Im-3, 17 atoms in the primitive cell, 23.51 Å³ per atom, 8.38 g/cm³", "Neighbours: Eu has 12 Sb at 3.51 Å. Ru has 6 Sb at 2.62 Å [octahedron, angles 83 to 97°]. Sb has 2 Ru at 2.62 Å (125° apart), 2 Sb at 2.90 and 2.94 Å and 1 Eu at 3.51 Å [4 more Sb at 3.48 Å].", "Formation energy: −0.465 eV per atom, from distorted bcc Eu (space group Cmme, antiferromagnetic in the lowest state that our search found in PBE0), hcp Ru (space group P6_3/mmc) and rhombohedral Sb (space group R-3m).", "Magnetism: undecided, since PBE0 can't rank its best parallel and opposed orders. The results here are for the one that is ferromagnetic, with a net moment of 7.00 μB per formula unit (μ₀M = 0.204 T). The moments within atomic spheres, whose radii are about 0.4 of each atom's shortest bond and so grow with it, are Eu 6.97 μB. r²SCAN searched the magnetic orders from three collinear starts, and its best with opposed spins was then relaxed in PBE0 too. In PBE0 that lies 34 meV per Eu above parallel spins, give or take 340 on these k-meshes, which is too little to rank them. In r²SCAN itself, the best order with opposed spins lies 3.8 meV per Eu above parallel spins.", "r²SCAN had relaxed the crystal to 23.97 Å³ per atom.", "Band gap (PBE0): none, so it is a metal. The run keeps the crystal's symmetry, so it would miss a gap that needs orbitals or charges to order."]}, "run_times": {"this_calculation": ["r²SCAN single point, 5 runs (spin-polarised): from 9 s (17 atoms, 2×2×2 k-mesh) to 72 s (17 atoms, 108 k-points, light settings) on 4 vCPUs (Intel Xeon), summing to 3.4 min.", "r²SCAN single point, 7 runs (spin-polarised): from 8 s (17 atoms, 128 k-points, light settings) to 58 s (34 atoms, 64 k-points, light settings) on 16 vCPUs, summing to 2.8 min.", "r²SCAN relaxation (17 atoms, 5×5×5 k-mesh, spin-polarised, 5 steps): 17 s on 16 vCPUs (AMD EPYC).", "PBE0 single point, 2 runs (17 atoms, 2×2×2 k-mesh, spin-polarised): 88 to 92 s each on 16 vCPUs (AMD EPYC).", "PBE0 single point (34 atoms, 4 k-points, spin-polarised): 4.5 min on 32 vCPUs (Intel Xeon).", "PBEsol+U single point, 4 runs (spin-polarised): from 9 s (17 atoms, 2×2×2 k-mesh) to 25 s (34 atoms, 4 k-points) on 4 vCPUs (Intel Xeon), summing to 62 s.", "PBEsol+U search for the lowest filling of the orbitals, 2 runs (spin-polarised, light settings): 18 s (17 atoms, 2×2×2 k-mesh) and 57 s (34 atoms, 4 k-points) on 4 vCPUs (Intel Xeon).", "PBE0 single point (34 atoms, 4 k-points, spin-polarised): 36 s on 32 vCPUs (AMD EPYC).", "PBE0 relaxation (34 atoms, 4 k-points, spin-polarised, 5 steps): 64 s on 32 vCPUs (AMD EPYC).", "PBE0 relaxation (17 atoms, 2×2×2 k-mesh, spin-polarised, 6 steps): 6.2 min on 16 vCPUs (Intel Xeon).", "Together these used 6.9 vCPU-hours."]}}